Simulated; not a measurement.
{"formula": "Ba2P2Se6", "space_group": "R-3", "property": "orbital make-up of the electronic states", "method": {"name": "r²SCAN+rVV10, with Löwdin's projections of the states", "program": "our DFT code", "known_error": "In our tests on 61 crystals, our DFT code and VASP agreed within 0.05 eV on a centre and 1 point on a share nine times in ten, but another choice of orbitals often changes a share by 10 to 60% of itself, and typically moves a centre by 0.1 eV, or by 0.3 for an early metal's d and 0.7 for a metal's p."}, "notes": ["Our DFT code projects the states on free atoms' orbitals, made orthogonal by Löwdin's method, and our own script averages over energy, so counts and shares are approximate.", "A shell's centre is the mean energy of the middle 80% of its filled states, over all its element's atoms, and its marks are the means around their 10% and 90% points. Its count includes its share of the bonds, so a formally empty shell has one too.", "Energies are from the valence-band top, and states are counted down to −17 eV. A shell may have gaps between its marks, so its centre is a mean and needn't be a level. Weight in a distant band can pull a mark far out, and the centre too.", "The shares of the highest filled and the lowest empty state are means over any states that are degenerate with them. Those within 0.3 eV can differ, since a flatter band nearby can outweigh that state.", "The rest of the states lies in shells that aren't named, such as most elements' outer s, or in no orbital, as between the atoms. At the lowest empty state it is so large that the named shells are a poor description. Most metals' empty p shells aren't projected on, so their neighbours' counts and shares take in part of that weight.", "The empty d shell of Ba is projected on for the shares, and not for the counts.", "The d shell of Ba is wide enough to take in part of the neighbours' states, so its weight in the filled states can be too high.", "These states are calculated without spin–orbit coupling, which would split Ba 5p and Se 4p.", "The remaining notes are on the crystal's structure and ground state.", "The gap in r²SCAN+rVV10 is typically 20 to 30% too narrow, by our tests."], "structure": {"cell": {"a": 7.075, "c": 19.526}, "sites": [["Ba", "6c", 0, 0, 0.243], ["P", "6c", 0, 0, 0.4436], ["Se", "18f", 0.0066, 0.4781, 0.7471]], "relaxed_in": "r²SCAN+rVV10", "starting_structure": "a guess, made by putting other elements into another crystal's structure, and relaxing or resizing it with learned potentials"}, "values": {"filled_shells": {"Ba 5p": {"electrons_per_atom": 6.0, "centre_eV": -12.96, "lower_mark_eV": -13.4, "upper_mark_eV": -12.5}, "P 3p": {"electrons_per_atom": 3.1, "centre_eV": null, "lower_mark_eV": null, "upper_mark_eV": -2.8}, "Se 4p": {"electrons_per_atom": 4.7, "centre_eV": -2.15, "lower_mark_eV": -5.7, "upper_mark_eV": -0.6}}, "shares_within_0.3_eV_of_the_valence_band_top_percent": {"Se 4p": 94, "Ba 5d": 4, "P 3p": 1, "the rest": 2}, "shares_within_0.3_eV_of_the_conduction_band_bottom_percent": {"Se 4p": 53, "P 3p": 5, "Ba 5d": 3, "the rest": 38}, "shares_of_the_highest_filled_state_percent": {"Se 4p": 95, "Ba 5d": 4, "the rest": 1}, "shares_of_the_lowest_empty_state_percent": {"Se 4p": 57, "Ba 5d": 1, "the rest": 42}}, "ground_state": {"method": "r²SCAN+rVV10", "program": "our DFT code", "energy_above_hull_meV_per_atom": 50, "magnetic_order": "none"}, "notes_on_the_results": {"notes": ["Part of P 3p lies far down, among the s bands, which pull its lower mark down to −13.1 eV, and can pull its centre too, which comes out at −6.64 eV, so neither is given as a value.", "The highest energy at which Ba 5p holds most of the states is −12.84 eV, and the next band begins 0.05 eV above that.", "The remaining notes are on the crystal's structure and ground state.", "The crystal lies 50 meV per atom above another structure of this formula, a measured one (COD 1536191) in space group P2_1/c."]}, "run_times": {"this_property": ["Our DFT code, r²SCAN+rVV10 single point with density of states, 2 runs (10 atoms, 5×5×5 k-mesh, 10×10×10 k-mesh for the density of states): 18 to 20 s each on 16 vCPUs (AMD EPYC).", "Of these, the runs added for the analysis of the shells (methods run: r²SCAN+rVV10) used 4.8 vCPU-minutes.", "Of these, the runs added for the analysis of the band edges (methods run: r²SCAN+rVV10) used 5.3 vCPU-minutes.", "A calculation may also rest on runs that weren't added for it."]}}